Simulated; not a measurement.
{"material": "anatase TiO₂ with 2 In for Ti and 1 Mo for Ti in 16 formula units, in the lowest arrangement found, stress-free", "wanted": "its permittivity, soft modes and gap, as a capacitor's dielectric", "series": ["anatase TiO₂ with 2 In for Ti in 16 formula units, made neutral, in the lowest arrangement found, stress-free: what makes it neutral changes", "anatase TiO₂ with n times 2 In for Ti and 1 Mo for Ti, in the lowest arrangement found, stress-free: the share changes", "anatase TiO₂ with 2 M for Ti and 1 Mo for Ti in 16 formula units, in the lowest arrangement found, stress-free: M changes", "anatase TiO₂ with 2 In for Ti and 1 M for Ti in 16 formula units, in the lowest arrangement found, stress-free: M changes"], "method": "Plane-wave PAW DFT in VASP 6.6.1 (a patched build, r10), at 0 K and without spin, in a neutral periodic cell, Ti₁₃In₂MoO₃₂. It has a cutoff of 600 eV, mostly the GW potentials, a correction for Pulay stress, and 4 k-points, moved a quarter of a step off Γ. The learned potential PET-MAD relaxed all 23 distinct arrangements of the added and missing atoms. It then searched for distortions from 197 shaken starts, and PBEsol relaxed its lowest 3 minima and went on from the lowest. The arrangements had two searches, of which the second and longer favoured symmetric ones, and replaced the first only if PBEsol put it 3 meV per formula unit lower. As the cell repeats, its added In and Mo atoms form endless sheets of sites under 4 Å apart. Each functional relaxed the atoms and the lattice itself, and went on downhill wherever a vibration at Γ was unstable, alone or with a strain, whose stiffness was taken from the learned potential. So only distortions with this cell's period were tried. Force constants are by central differences: along all 141 directions in PBEsol, and along the soft and polar ones (22 in r²SCAN+rVV10 and 26 in the LDA) in the others, with PBEsol's between the rest. Optical permittivities and Born charges are by perturbation theory, which VASP doesn't have for meta-GGAs. So each permittivity that is labelled r²SCAN+rVV10 has that functional's structure and forces, but PBEsol's optical part and Born charges on that structure. For fields of 1 MV/cm, the atoms are relaxed at fixed strain under the field's forces on their zero-field Born charges, with the symmetry that the field leaves. Gaps are on a finer mesh through Γ. A hybrid's is for the r²SCAN+rVV10 structure, as PBEsol's gap there plus the hybrid's change from it on a coarse mesh. The dielectric-dependent hybrid is PBE0 with its share of exact exchange set to 1 over PBEsol's mean optical permittivity there.", "definitions": "Permittivities are relative and at fixed strain, for one domain with classical ions at 0 K, and have no part from moving walls, hopping defects or carriers. a, b and c are the conventional axes of the ideal anatase structure, as this cell deforms them. Where it shears them, values along a, b and c are along the three perpendicular directions that lie nearest to them. A mean is a third of the trace. A numerical range is for every force constant being 0.1 eV/Å² stiffer or softer, and a permittivity is given as over a value where a direction that carries a dipole is too flat to resolve. The permittivity between two fields is the change in electric displacement over the change in field, each applied to the relaxed cell. An axis's soft mode is the lowest transverse vibration that gives at least a tenth of the ions' permittivity along it, or else the one that gives most. Where several give about a tenth, a slight change in the forces can change which that is. A negative frequency is an imaginary one. A polar distortion is one that allows a polarisation which the ions on their ideal sites wouldn't, and may be only a dopant's off-centring. Shifts are from the nearest ideal sites, less the anions' mean shift. Their polarisation has no part from the electrons, and includes that of the atoms that move around a dopant or vacancy, which isn't ferroelectricity. Space groups hold within 0.012 Å, and coordinations are Hoppe's effective ones. A cell's framework is the bonds of the cations on Ti's sites, up to 1.3 times each one's mean length. The cell counts as its phase while it keeps most of the ideal framework's bonds, gains few others, and keeps roughly its shape, so it may be tilted, distorted, or rebuilt around a dopant.", "known_errors": ["Against measurements, where the first method is judged by marks that were set beforehand. In these checks alone, a cell with any polar distortion counts as having a 1/ε of 0, since none of the measured crystals is ferroelectric.", "1/ε of rutile, anatase, SnO₂ and GeO₂ at room temperature, in r²SCAN+rVV10, PBEsol and the LDA: 7 values are off by a mean 27%, 31% and 21%, or with signs −23%, −31% and −19% (mark 20%). That misses.", "1/ε of rutile, titanates and BaZrO₃ under 50 K, in r²SCAN+rVV10, PBEsol and the LDA: 6 values are off by a mean 32%, 49% and 31%, or with signs −27%, −49% and −2.7% (mark 20%). That misses.", "1/ε between undoped oxides or their axes, in r²SCAN+rVV10, PBEsol and the LDA: 20 changes are off by 23%, 24% and 26% of their mean size (mark 50%); the sign is right in 20, 20 and 20 of 20 (mark 80%). That passes. Scored again afterwards, with each polar cell's own permittivity: 20 changes are off by 24%, 26% and 26% of their mean size; the sign is right in 20, 19 and 20 of 20.", "1/ε with doping or alloying, in rutile, perovskites and MgO, where Al in rutile has only a sign, in r²SCAN+rVV10, PBEsol and the LDA: 7 changes are off by 132%, 122% and 136% of their mean size (mark 50%); the sign is right in 8, 5 and 7 of 10 (mark 80%). That misses. Scored again afterwards, with each polar cell's own permittivity: 7 changes are off by 62%, 72% and 63% of their mean size; the sign is right in 8, 6 and 7 of 10.", "SrTiO₃'s permittivity between ±1 MV/cm at room temperature, from a fit that is probably extrapolated, and which of two directions in rutile a field lowers more, in r²SCAN+rVV10, PBEsol and the LDA: 1 value is off by 39%, 54% and 17%, or with signs 39%, 54% and 17% (mark 30%); the sign is right in 1, 1 and 1 of 1 (mark 100%). That misses.", "Undoped oxides' soft modes at room temperature, in r²SCAN+rVV10, PBEsol and the LDA: 11 values are off by a mean 17%, 27% and 15%, or with signs −14%, −27% and −9% (mark 15%). That misses.", "Undoped oxides' lattice constants at room temperature, in r²SCAN+rVV10, PBEsol and the LDA: 12 values are off by a mean 0.2%, 0.3% and 1.2%, or with signs −0.2%, −0.3% and −1.2% (mark 0.5%). That passes.", "Undoped oxides' optical permittivity, which for the first method is PBEsol's on its structure, in r²SCAN+rVV10, PBEsol and the LDA: 7 values are off by a mean 15%, 16% and 15%, or with signs 15%, 16% and 15% (mark 10%). That misses.", "Undoped oxides' gaps, mostly optical ones, in HSE06, the dielectric-dependent hybrid, r²SCAN+rVV10, PBEsol and the LDA: 18 values are off by a mean 8%, 6%, 29%, 42% and 40%, or with signs −2.6%, 3.0%, −29%, −42% and −40% (mark 10%); 11 changes are off by 38%, 20%, 38%, 48% and 43% of their mean size (mark 50%); the sign is right in 10, 11, 10, 9 and 10 of 11 (mark 80%). That passes.", "A ferroelectric cell's permittivity is that of one frozen domain. So a dopant or strain that makes it more polar can lower it here, and yet raise it at room temperature, by bringing the Curie point nearer. No such permittivity has a check against measurements.", "A finer k-mesh moved a soft mode's force constant by up to 0.1 eV/Å² in rutile, anatase and SrTiO₃, which is about 3% of a permittivity of 100, and 30% of one of 1,000. Equivalent axes can differ by as much. Four cases were repeated whole on finer meshes, which moved their gaps by under 1%.", "In the first 63 repeats in Quantum ESPRESSO, with other potentials, PBEsol's 1/ε differed by a median 3%. Soft crystals differed more: KTaO₃'s permittivity was about 330 here and 2,500 there, and BaO's 109 and 75.", "A doped cell is one arrangement, and not an average over them. So the arrangement, and the cell's shape, can decide the sign of a change, and of a trend with the share.", "The learned potential slightly favours polar forms. Of the first 135 cells that were searched again from another seed, two ended lower, by 1 and 4 meV per formula unit. "], "doubts": ["Some of these results are doubtful; see the notes after them."], "principal_static_permittivities": {"r²SCAN+rVV10": [23.6, 60.2, 65.5], "PBEsol": [24.8, 58.8, 63.3]}, "its_share_of_the_ions'_permittivity": {"r²SCAN+rVV10": [0.11, 0.11, 0.31], "PBEsol": [0.11, 0.11, 0.29]}, "the_cell's_lowest_and_highest_optical_vibration_per_cm": {"PBEsol": [49, 846]}, "gap_eV": {"r²SCAN+rVV10": 2.51, "PBEsol": 2.13, "HSE06": 3.66, "dielectric-dependent hybrid": 3.55}, "dielectric-dependent_hybrid's_share_of_exact_exchange": 0.159, "space_group": {"r²SCAN+rVV10": "C2, with a polar distortion", "PBEsol": "C2, with a polar distortion", "LDA": "P-4m2"}, "a_b_c_A": {"r²SCAN+rVV10": [3.802, 3.802, 9.792], "PBEsol": [3.798, 3.798, 9.829]}, "angles_deg": {"r²SCAN+rVV10": [89.9, 89.9, 90.0], "PBEsol": [89.9, 89.9, 90.0]}, "volume_per_formula_unit_A3": {"r²SCAN+rVV10": 35.38, "PBEsol": 35.44}, "polarisation_of_the_ions'_shifts_by_formal_charges_uC_per_cm2": {"r²SCAN+rVV10": 1.5, "PBEsol": 1.9}, "what_explains_them_in_r²SCAN+rVV10": {"by_element": {"Ti": {"shortest_bond_A": 1.87, "coordination": 5.9, "largest_shift_A": 0.15}, "In": {"shortest_bond_A": 2.058, "coordination": 5.9, "largest_shift_A": 0.02}, "Mo": {"shortest_bond_A": 1.846, "coordination": 5.5, "largest_shift_A": 0.0}, "O": {"largest_shift_A": 0.18}}, "framework's_bonds": {"ideal": 96, "lost": 0, "new": 0}, "valence_edge": {"elements'_shares": {"O": 0.96}}, "conduction_edge": {"elements'_shares": {"Ti": 0.98}}}, "changes": {"from": "anatase TiO₂, stress-free", "the gap, in eV": {"r²SCAN+rVV10": -0.04, "PBEsol": -0.01, "HSE06": -0.03, "dielectric-dependent hybrid": 0.05, "methods_agree_on_the_sign": "no"}}, "r²SCAN+rVV10_structure": {"cell_A": [[7.604, 0.0, 0.005], [0.0, 7.604, 0.005], [0.006, 0.006, 9.792]], "fractional_positions": {"Ti": "0.0024 0.9976 0.0000; 0.0037 0.2503 0.2345; 0.2496 0.9905 0.7541; 0.0020 0.5052 0.0003; 0.2504 0.7496 0.5000; 0.0095 0.7504 0.2459; 0.2495 0.4940 0.7553; 0.4948 0.9980 0.9997; 0.4968 0.2503 0.2344; 0.7497 0.9963 0.7655; 0.4951 0.5049 0.0000; 0.5060 0.7505 0.2447; 0.7497 0.5032 0.7656", "In": "0.2497 0.2501 0.5017; 0.7499 0.7503 0.4983", "Mo": "0.7497 0.2503 0.5000", "O": "0.0002 0.0008 0.2014; 0.2497 0.2506 0.7237; 0.9822 0.2504 0.4455; 0.2493 0.9993 0.9615; 0.2494 0.9885 0.5559; 0.9983 0.2505 0.0398; 0.2500 0.2502 0.2805; 0.9992 0.9998 0.7986; 0.0000 0.5000 0.2015; 0.2501 0.7495 0.7163; 0.0115 0.7506 0.4441; 0.2493 0.5005 0.9618; 0.2494 0.5119 0.5559; 0.0007 0.7507 0.0385; 0.2505 0.7499 0.2837; 0.9989 0.5000 0.7990; 0.5000 0.0011 0.2010; 0.7499 0.2500 0.7096; 0.5173 0.2504 0.4454; 0.7495 0.0017 0.9602; 0.7496 0.0178 0.5545; 0.5003 0.2506 0.0394; 0.7500 0.2501 0.2904; 0.5000 0.0000 0.7985; 0.5002 0.4997 0.2011; 0.7498 0.7500 0.7195; 0.4881 0.7506 0.4441; 0.7494 0.4997 0.9606; 0.7496 0.4827 0.5546; 0.4995 0.7507 0.0382; 0.7494 0.7503 0.2763; 0.5003 0.4998 0.7989"}}, "notes_on_the_results": {"doubts": ["In the LDA a vibration that carries a dipole is so soft that the static permittivity along b (the most polarisable axis in PBEsol) is uncertain by more than 20%.", "The functionals differ more than twofold on the static permittivity along b (the most polarisable axis in PBEsol).", "The cell has a polar distortion in r²SCAN+rVV10 and PBEsol but not in the LDA, so their static permittivities lie on opposite sides of a polar instability.", "In r²SCAN+rVV10 and PBEsol a field of 1 MV/cm seems to switch the cell to another polarisation or form, which may even lie slightly lower, so the permittivity between the fields includes that jump, and may not be reversible.", "In r²SCAN+rVV10 and PBEsol the cell is polar, so its permittivity may be a frozen ferroelectric's, and far from that at room temperature."]}, "run_times": ["a search with the learned potential PET-MAD (48 atoms): 403 s on 16 vCPUs (AMD EPYC).", "a search with the learned potential PET-MAD (48 atoms): 417 s on 32 vCPUs (AMD EPYC).", "PBEsol relaxation in VASP, 4 runs (48 atoms): 487 to 761 s each on 32 vCPUs (AMD EPYC, Intel Xeon).", "PBEsol forces on displaced atoms in VASP, 6 runs (48 atoms): 2,831 to 6,468 s each on 32 vCPUs (AMD EPYC).", "r²SCAN+rVV10 relaxation in VASP (48 atoms): 1,430 s on 32 vCPUs (AMD EPYC).", "PBEsol permittivity and Born charges by perturbation theory in VASP, 2 runs (48 atoms): 1,803 to 2,429 s each on 32 vCPUs (AMD EPYC, Intel Xeon).", "r²SCAN+rVV10 forces on displaced atoms in VASP, 4 runs (48 atoms): 1,100 to 3,644 s each on 32 vCPUs (AMD EPYC, Intel Xeon).", "r²SCAN+rVV10 relaxation under constant forces in VASP, 5 runs (48 atoms): 1,457 to 3,071 s each on 32 vCPUs (AMD EPYC, Intel Xeon).", "r²SCAN+rVV10 levels on a fine mesh in VASP (48 atoms): 1,552 s on 32 vCPUs (AMD EPYC).", "PBEsol relaxation under constant forces in VASP, 3 runs (48 atoms): 258 to 1,239 s each on 32 vCPUs (AMD EPYC, Intel Xeon).", "PBEsol levels on a fine mesh in VASP, 2 runs (48 atoms): 827 to 927 s each on 32 vCPUs (Intel Xeon).", "LDA relaxation in VASP (48 atoms): 1,160 s on 32 vCPUs (AMD EPYC).", "LDA forces on displaced atoms in VASP, 2 runs (48 atoms): 277 to 1,266 s each on 32 vCPUs (AMD EPYC, Intel Xeon).", "LDA permittivity and Born charges by perturbation theory in VASP (48 atoms): 1,771 s on 32 vCPUs (AMD EPYC).", "LDA relaxation under constant forces in VASP (48 atoms): 778 s on 32 vCPUs (AMD EPYC).", "LDA levels on a fine mesh in VASP (48 atoms): 1,165 s on 32 vCPUs (AMD EPYC).", "HSE06 single point in VASP (48 atoms): 1,625 s on 32 vCPUs (AMD EPYC).", "dielectric-dependent hybrid single point in VASP (48 atoms): 1,670 s on 32 vCPUs (Intel Xeon)."]}